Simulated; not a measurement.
{"formula": "SbP3O9", "space_group": "Cc", "property": "relaxed structure and formation energy", "method": {"name": "r²SCAN", "program": "dft", "known_error": "On oxides and halides in our tests, it missed measured formation enthalpies by 0.07 eV per atom and volumes by 1% on average. Its competing phases and elements may have used any of our builds. Put on one zero, their energies agreed within 0.13 meV per atom in nine of ten, but about one magnetic run in fifty ended in another state."}, "notes": ["The values with spin–orbit coupling rest on a further run, with no atom moved. All the others leave it out.", "The hull is built from a list of measured and predicted phases of these elements, in the same method. Most of those were relaxed by a learned potential and then loosely by DFT, which in a few left the potential's cell as it was.", "A label such as P1 counts that element's sites, in the structure's order.", "The formation energy is relative to rhombohedral Sb, black P (measured enthalpies usually start from red P or else from white P, which lies higher) and O₂ molecules.", "The gap in r²SCAN is typically 20 to 30% too narrow, by our tests."], "caution": "Some of these results are doubtful; see the notes after them.", "values": {"formation_energy_eV_per_atom": -2.099, "energy_above_hull_meV_per_atom": 0, "cohesive_energy_eV_per_atom": 5.04, "band_gap_eV": 5.17, "gap_is_direct": false, "least_direct_gap_eV": 5.25, "density_g_per_cm3": 3.07, "volume_Å3_per_atom": 14.91, "magnetic_order": "none", "formation_energy_with_spin_orbit_eV_per_atom": -2.095, "band_gap_with_spin_orbit_eV": 5.1, "least_direct_gap_with_spin_orbit_eV": 5.18, "dimensions_of_bonding": 3, "is_polar": true, "nearest_neighbours_Å": {"P–O": 1.47, "Sb–O": 2.05}, "neighbours": {"Sb": "6 O (5 at 2.05 to 2.34 and 1 at 2.91 Å) [1 more O at 3.29 Å]", "P1, P2 and P3": "4 O at 1.47 to 1.62 Å", "O1, O3, O7 and O9": "1 P at 1.48 to 1.51 Å and 1 Sb at 2.12 to 2.34 Å (P–O–Sb 129 to 165°)", "O2": "1 P at 1.47 Å and 1 Sb at 2.91 Å (P–O–Sb 144°)", "O4, O5 and O6": "2 P at 1.58 to 1.62 Å (132 to 143° apart)", "O8": "1 P at 1.51 Å and 1 Sb at 2.05 Å (P–O–Sb 142°)"}, "lowest_mixture_of_other_formulas": [{"formula": "SbP5O14", "space_group": "Pnma", "share_of_atoms": 0.513, "formation_energy_eV_per_atom": -2.108, "structure_is_by_analogy": true}, {"formula": "Sb2P4O13", "space_group": "C2/c", "share_of_atoms": 0.487, "formation_energy_eV_per_atom": -2.09, "structure_is_by_analogy": true}], "energy_above_that_mixture_meV_per_atom": 0}, "structure": {"cell": {"a": 13.938, "b": 6.595, "c": 10.267, "beta": 124.76}, "sites": [["Sb", "4a", 0, 0.2667, 0], ["P", "4a", 0.17, 0.1424, 0.8796], ["P", "4a", 0.2449, 0.4263, 0.736], ["P", "4a", 0.3437, 0.0611, 0.6758], ["O", "4a", 0.0614, 0.2432, 0.8481], ["O", "4a", 0.1601, 0.0357, 0.2872], ["O", "4a", 0.1215, 0.5066, 0.1158], ["O", "4a", 0.2504, 0.3171, 0.8776], ["O", "4a", 0.2647, 0.2514, 0.6465], ["O", "4a", 0.248, 0.1035, 0.0682], ["O", "4a", 0.3408, 0.5755, 0.8029], ["O", "4a", 0.402, 0.0038, 0.3461], ["O", "4a", 0.42, 0.1045, 0.6219]], "relaxed_in": "r²SCAN", "before_relaxation": {"source": "a calculated one from the Alexandria database", "space_group": "Cc", "cell": {"a": 14.338, "b": 6.736, "c": 10.263, "beta": 127.59}, "sites": [["Sb", "4a", 0, 0.2391, 0], ["P", "4a", 0.1498, 0.1046, 0.8419], ["P", "4a", 0.2357, 0.4106, 0.7211], ["P", "4a", 0.3438, 0.0769, 0.666], ["O", "4a", 0.0446, 0.1311, 0.8409], ["O", "4a", 0.1454, 0.0615, 0.241], ["O", "4a", 0.1498, 0.4407, 0.0926], ["O", "4a", 0.1694, 0.3136, 0.788], ["O", "4a", 0.2422, 0.2335, 0.6205], ["O", "4a", 0.267, 0.0912, 0.0292], ["O", "4a", 0.3562, 0.4773, 0.8624], ["O", "4a", 0.3927, 0.0167, 0.3302], ["O", "4a", 0.429, 0.1687, 0.6456]]}}, "notes_on_the_results": {"notes": ["DFT reaches this structure both by itself and after a learned potential has taken the relaxation's first steps. No distortion of lower symmetry was looked for, except any that an order of spins or orbitals brings, so the crystal may be unstable against one.", "The crystal's relaxation moved far from the starting structure.", "Through its 6 O, Sb shares corners with 6 P. Through its 4 O, each P shares corners with 2 Sb and 2 P (P–O–P 132 to 143°).", "Another structure of this formula, one built by analogy with a form of CeP₃O₉, in space group C222_1, lies 9 meV per atom above the crystal.", "No moments survive from a start with parallel spins.", "The band gap is indirect, from a point near k = (0, 0.4, 0) to the zone-boundary point k = (1, 0, 0). The least direct gap lies at the zone-boundary point k = (1, 0, 0). Here k is in the reciprocal axes of the conventional cell."]}, "run_times": {"relaxation_and_ground_state": ["The learned potential PET-MAD, first guess at the structure, which DFT may not use (26 atoms): 36 s on 4 vCPUs (AMD EPYC).", "r²SCAN single point, 2 runs (26 atoms): 19 s (30 k-points, spin-polarised) and 21 s (108 k-points) on 16 vCPUs (AMD EPYC).", "r²SCAN single point, 2 runs (26 atoms): 19 s (18 k-points) and 39 s (24 k-points, spin-polarised) on 4 vCPUs (AMD EPYC).", "r²SCAN relaxation, 2 runs (26 atoms): 19 s (18 k-points, 12 steps) and 20 s (30 k-points, 8 steps) on 16 vCPUs (AMD EPYC).", "r²SCAN single point with band energies, 2 runs (26 atoms, 30 k-points): 11 s (bands at 14 k-points) and 26 s (bands at 66 k-points) on 16 vCPUs (AMD EPYC).", "r²SCAN+SOC single point with band energies (26 atoms, 18 k-points, bands at 11 k-points): 39 s on 16 vCPUs (AMD EPYC).", "Together these used 48 vCPU-minutes."]}}